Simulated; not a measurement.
{"formula": "HgZnSeS", "space_group": "R3m", "property": "electronic permittivity and Born charges", "method": {"name": "HSE06 perturbation theory, with the ions held, on the structure from r²SCAN+rVV10", "program": "dft", "known_error": "In our tests of HSE06 on 19 crystals without moments, the electronic permittivity was typically 2% from the measured one, and at worst 35% too low."}, "notes": ["The indices and the reflectance, at normal incidence, hold well below the gap and above the vibrations, and the polarisability is by Clausius and Mossotti's relation. A single permittivity is a mean over directions, and the single index and the reflectance follow from the mean electronic permittivity. The principal indices are listed lowest first, and the birefringence is their spread.", "Tensors have x along a and y in the plane of a and b, and a Born tensor is that of the atom at its site's listed position, with a row for each direction of the field.", "The structure's stability wasn't tested in HSE06.", "The values leave out spin–orbit coupling.", "The remaining notes are on the crystal's structure and ground state.", "Without spin–orbit coupling, a narrow gap in r²SCAN+rVV10 of a compound of Sb, Te, Hg or Tl can be too wide as well as too narrow."], "caution": "Some of these results are doubtful; see the notes after them.", "values": {"electronic_permittivity": 6.9, "refractive_index": 2.63, "principal_refractive_indices": [2.606, 2.606, 2.67], "birefringence": 0.064, "reflectance_below_the_gap": 0.201, "electronic_polarisability_Å3_per_formula_unit": 15.1, "electronic_permittivity_tensor": [[6.79, 0, 0], [0, 6.79, 0], [0, 0, 7.13]], "born_charges_e": [{"site": "Hg", "mean": 2.63}, {"site": "Zn", "mean": 2.14, "tensor": [[2.11, 0, 0], [0, 2.11, 0], [0, 0, 2.21]]}, {"site": "Se", "mean": -2.13, "tensor": [[-2.15, 0, 0], [0, -2.15, 0], [0, 0, -2.08]]}, {"site": "S", "mean": -2.64, "tensor": [[-2.59, 0, 0], [0, -2.59, 0], [0, 0, -2.76]]}]}, "structure": {"cell": {"a": 4.069, "c": 20.016}, "sites": [["Hg", "3a", 0, 0, 0], ["Zn", "3a", 0, 0, 0.4971], ["Se", "3a", 0, 0, 0.8687], ["S", "3a", 0, 0, 0.3819]], "relaxed_in": "r²SCAN+rVV10", "starting_structure": "a calculated one from the Alexandria database"}, "ground_state": {"method": "r²SCAN+rVV10", "program": "dft", "energy_above_hull_meV_per_atom": 84, "magnetic_order": "none"}, "notes_on_the_results": {"notes": ["Where the gap without exact exchange is narrow or closed, as it is here, HSE06's electronic permittivity can be far off."]}, "run_times": {"this_property": ["HSE06 single point (4 atoms, 108 k-points): 13 s on 16 vCPUs (AMD EPYC).", "HSE06 DFPT permittivity and Born charges with their ground state (4 atoms, 108 k-points, 864-point k-mesh for the field's response in a reduced basis, 2,048-point k-mesh for the sum of the electric susceptibility, 3×3×3 k-mesh for the exact exchange in that response): 4.9 min on 32 vCPUs (AMD EPYC).", "Together these used 2.7 vCPU-hours."]}}